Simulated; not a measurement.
{"formula": "CaGe3S4", "space_group": "Cmcm", "property": "effective masses", "method": {"name": "r²SCAN without spin–orbit coupling or phonons, as the bare bands' conductivity masses, averaged over each edge's carriers at 300 K", "program": "The DFT code and BoltzTraP2 26.3.1", "known_error": "In our tests against HSE06 with spin–orbit coupling, r²SCAN's mean masses were 8% off for the electrons of 12 semiconductors and 13% off for the holes of nine, which were mostly too light."}, "notes": ["A carrier's mass is the harmonic mean over directions.", "The distance to the next band is the least at one k-point, among the states within 0.1 eV of the edge.", "Coordinates of k are in the reciprocal axes of the conventional cell."], "values": {"electron_mass_mₑ": 0.25, "electron_masses_by_direction_mₑ": {"along c": 0.099, "along b": 0.84, "along a": 1.7}, "electron_density_of_states_mass_mₑ": 0.47, "effective_density_of_conduction_states_at_300_K_per_cm3": 8.1e+18, "conduction_bottom_at": "zone-boundary point k = (0, 1, 0)", "distance_to_the_next_conduction_band_eV": 0.13, "hole_mass_mₑ": 0.19, "hole_masses_by_direction_mₑ": {"along c": 0.1, "along b": 0.24, "along a": 0.69}, "hole_density_of_states_mass_mₑ": 0.27, "effective_density_of_valence_states_at_300_K_per_cm3": 3.5e+18, "valence_top_at": "zone-boundary point k = (0, 1, 0)", "distance_to_the_next_valence_band_eV": 0.38}, "structure": {"cell": {"a": 7.726, "b": 8.244, "c": 11.128}, "sites": [["Ca", "4c", 0, 0.2416, 0.25], ["Ge", "4c", 0, 0.7813, 0.25], ["Ge", "8e", 0.2794, 0, 0], ["S", "8f", 0, 0.2879, 0.5033], ["S", "8g", 0.2364, 0.9798, 0.25]], "relaxed_in": "r²SCAN", "starting_structure": "a calculated one from the Open Quantum Materials Database"}, "ground_state": {"method": "r²SCAN", "program": "dft", "energy_above_hull_meV_per_atom": 122, "magnetic_order": "none"}, "notes_on_the_results": {"notes": ["The remaining notes are on the crystal's structure and ground state.", "At its size, the gap in r²SCAN is typically 20 to 40% too narrow, by our tests, and can be under half the real one."]}, "run_times": {"this_property": ["r²SCAN single point with band energies, 6 runs (16 atoms, 64 k-points): from 17 s (bands at 32 k-points) to 35 s (bands at 257 k-points) on 16 vCPUs (AMD EPYC), summing to 2.4 min.", "BoltzTraP2, band interpolation and Boltzmann transport (16 atoms, 7 bands, 663 irreducible k-points): 20 s on 4 vCPUs (AMD EPYC).", "Together these used 40 vCPU-minutes."]}}